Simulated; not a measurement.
{"formula": "HgCdAsBr", "space_group": "Pmma", "property": "effective masses", "method": {"name": "r²SCAN+rVV10 without spin–orbit coupling or phonons, as the bare bands' conductivity masses, averaged over each edge's carriers at 300 K", "program": "The DFT code and BoltzTraP2 26.3.1", "known_error": "In our tests against HSE06 with spin–orbit coupling, r²SCAN's mean masses were 8% off for the electrons of 12 semiconductors and 13% off for the holes of nine, which were mostly too light."}, "notes": ["The layers lie in the ab plane.", "A carrier's mass is the harmonic mean over directions.", "The distance to the next band is the least at one k-point, among the states within 0.1 eV of the edge.", "Coordinates of k are in the reciprocal axes of the conventional cell.", "The remaining notes are on the crystal's structure and ground state.", "The gap in r²SCAN+rVV10 is typically 20 to 30% too narrow, by our tests."], "values": {"electron_mass_mₑ": 0.19, "electron_masses_by_direction_mₑ": {"along b": 0.13, "along a": 0.21, "along c": 0.29}, "electron_mass_within_layers_mₑ": 0.16, "electron_density_of_states_mass_mₑ": 0.19, "effective_density_of_conduction_states_at_300_K_per_cm3": 2.1e+18, "conduction_bottom_at": "Γ", "distance_to_the_next_conduction_band_eV": 0.83, "hole_mass_mₑ": 0.51, "hole_masses_by_direction_mₑ": {"along b": 0.19, "along a": 2.1, "along c": 6.7}, "hole_mass_within_layers_mₑ": 0.35, "hole_density_of_states_mass_mₑ": 2.3, "effective_density_of_valence_states_at_300_K_per_cm3": 8.7e+19, "valence_top_at": "near k = (0.22, 0, 0)", "distance_to_the_next_valence_band_eV": 0.0}, "structure": {"cell": {"a": 10.923, "b": 4.72, "c": 9.442}, "sites": [["Hg", "2a", 0, 0, 0], ["Hg", "2e", 0.25, 0, 0.2679], ["Cd", "4j", 0.0747, 0.5, 0.7146], ["As", "4i", 0.0215, 0, 0.2652], ["Br", "2f", 0.25, 0.5, 0.5108], ["Br", "2f", 0.25, 0.5, 0.9325]], "relaxed_in": "r²SCAN+rVV10", "starting_structure": "a calculated one from the Materials Project"}, "ground_state": {"method": "r²SCAN+rVV10", "program": "dft", "energy_above_hull_meV_per_atom": 27, "magnetic_order": "none"}, "run_times": {"this_property": ["r²SCAN+rVV10 single point with band energies, 6 runs (16 atoms, 24 k-points): from 13 s (bands at 28 k-points) to 46 s (bands at 320 k-points) on 16 vCPUs (AMD EPYC), summing to 3.5 min.", "r²SCAN+rVV10 single point with band energies (16 atoms, 24 k-points, bands at 1 k-point): 13 s on 4 vCPUs (AMD EPYC).", "BoltzTraP2, band interpolation and Boltzmann transport (16 atoms, 7 bands, 650 irreducible k-points): 12 s on 4 vCPUs (AMD EPYC).", "Together these used 58 vCPU-minutes."]}}